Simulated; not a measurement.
{"formula": "Bi2Se2Cl7", "space_group": "P4/n", "property": "refractive index and optical absorption", "method": {"name": "r²SCAN+rVV10 by independent particles, moved to HSE06's gap, without excitons, local fields, phonons or spin–orbit coupling", "program": "dft", "known_error": "In our tests on 54 crystals with direct gaps over 1.2 eV, it missed the refractive index measured below the gap by 3% on average, while Abbe numbers were about a quarter too high, and absorption near the edge was often only half the measured."}, "notes": ["Local fields would lower the index and the absorption most for light polarised perpendicular to its layers. In our tests on four layered semiconductors, that index less the one within the layers was 0.2 to 0.6 too high, so a large birefringence may be half the real one, and a small one many times too small or of the wrong sign. If p, d or f levels of Bi form a band edge, spin–orbit coupling mixes them, which can brighten a weak or forbidden transition, though not one that parity forbids, and can shrink the spread between polarisations.", "The onsets share the error of HSE06's gap. In our tests on 150 semiconductors to which it gave 1 to 4 eV, HSE06 missed the measured gap by 0.3 eV on average, and was up to about 1 eV too narrow in ionic ones."], "caution": "The crystal's structure or ground state is in some doubt; see the notes after the results.", "values": {"refractive_index_at_long_wavelengths": 2.4, "electronic_permittivity": 5.75, "refractive_index_at_589_nm": 2.87, "refractive_index_at_589_nm_by_polarisation": {"across c": 3.14, "along c": 2.24}, "birefringence_at_long_wavelengths": 0.406, "birefringence_at_589_nm": 0.897, "abbe_number": null, "onset_of_direct_absorption_at_1_per_μm_eV": 2.25, "onset_above_band_gap_eV": 0.06, "onset_of_direct_absorption_at_10_per_μm_eV": 2.27, "direct_absorption_at_589_nm_per_μm": 0, "efficiency_of_an_ideal_solar_cell_0.5_μm_thick_by_direct_absorption_percent": 16.9}, "structure": {"origin_choice": 2, "cell": {"a": 10.79, "c": 9.847}, "sites": [["Bi", "8g", 0.0195, 0.6435, 0.1546], ["Se", "8g", 0.1191, 0.3263, 0.4124], ["Cl", "2a", 0.25, 0.75, 0], ["Cl", "2c", 0.25, 0.25, 0.8068], ["Cl", "8g", 0.0234, 0.8837, 0.2806], ["Cl", "8g", 0.0521, 0.1433, 0.0648], ["Cl", "8g", 0.1114, 0.8469, 0.6302]], "relaxed_in": "r²SCAN+rVV10", "starting_structure": "a calculated one from the Materials Project"}, "ground_state": {"method": "r²SCAN+rVV10", "program": "dft", "energy_above_hull_meV_per_atom": 0, "magnetic_order": "none"}, "notes_on_the_results": {"notes": ["Every transition is moved up by 0.56 eV, which makes the least direct gap 2.25 eV, as in HSE06. The band gap in HSE06 is 2.19 eV, and without phonons nothing is absorbed between the two.", "The transition across r²SCAN+rVV10's least direct gap, at A, is weak: its Kane energy 2|p|²/m is 0.42 eV, as a mean over polarisations (0.62 across c and 0.02 along c). Several states lie at each end, and the Kane energy is summed over those at one end. The first transition at that point whose mean Kane energy is 1 eV or more lies 1.38 eV higher. But absorption is strong just above that gap, so the transition across the least direct gap doesn't describe the edge.", "Some polarisation reaches 1 per μm at 2.25 eV, and at 2.47 eV all of them do, a spread of 0.23 eV. By axis, it is first reached at 2.25 eV across c and 2.47 eV along c.", "Up to 9 eV, the mean ε₂, smoothed by 0.1 eV, has peaks of 5.4 at 2.4 eV, 5.0 at 3.9 eV, 9.3 at 5.9 eV and 2.4 at 8.9 eV.", "The mean index doesn't rise from 656 nm to 486, where it is 2.66 and 1.96, so it has no Abbe number.", "Sunlight (AM1.5G) offers 10.9 mA/cm² above the band gap of 2.19 eV, of which a film 500 nm thick on a mirror, with no reflection at its front, absorbs 9.7 by direct transitions. With only the radiative loss of a perfect absorber with that gap, a film's efficiency would be 16.9%.", "The remaining notes are on the crystal's structure and ground state.", "Spin–orbit coupling narrows the gap in r²SCAN+rVV10 little, if at all. In our tests on such compounds of Pb, Bi or Po, that gap was typically 20 to 30% narrower than HSE06's, which may itself be too wide."]}, "run_times": {"this_property": ["HSE06 single point with band energies (44 atoms, 4 k-points, bands at 5 k-points): 43 s on 32 vCPUs (Intel Xeon).", "r²SCAN+rVV10 single point with independent-particle optics (44 atoms, 3×3×3 k-mesh, 428 bands, k·p interpolation between the k-points): 54 s on 16 vCPUs (AMD EPYC).", "r²SCAN+rVV10 single point with independent-particle optics (44 atoms, 3×3×3 k-mesh, 1 k-point for the optics, 77 empty bands): 41 s on 16 vCPUs (Intel Xeon).", "Together these used 48 vCPU-minutes."]}}